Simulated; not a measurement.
{"formula": "Cs3TlCe2Se6", "space_group": "C2/m", "property": "relaxed structure and formation energy", "method": {"name": "r²SCAN+rVV10", "program": "dft", "known_error": "On compounds with a large volume per atom in our tests, it missed measured formation enthalpies by 0.06 eV per atom and volumes by 1.7% on average. Its competing phases and elements may have used any of our builds. Put on one zero, their energies agreed within 0.13 meV per atom in nine of ten, but about one magnetic run in fifty ended in another state."}, "notes": ["A learned potential took the relaxation's first steps, and DFT finished it. No distortion of lower symmetry was looked for, except any that an order of spins or orbitals brings, so the crystal may be unstable against one.", "The values with spin–orbit coupling rest on a further run, with no atom moved. All the others leave it out.", "The hull is built from a list of measured and predicted phases of these elements, in the same method. Most of those were relaxed by a learned potential and then loosely by DFT, which in a few left the potential's cell as it was.", "Without spin–orbit coupling, which lowers free atoms of Tl, Pb, Bi and Po, the cohesive energy is too high.", "A label such as Cs1 counts that element's sites, in the structure's order.", "The formation energy is relative to bcc Cs, hcp Tl, fcc Ce and trigonal Se.", "Our list of phases has no other structure of this formula, so none was compared.", "r²SCAN leaves the 4f electron of trivalent Ce at the Fermi level, which can make an insulator a metal. A partly filled 4f shell has several states in r²SCAN, and a calculation can end in one that is up to 0.1 eV per atom above the lowest.", "Without spin–orbit coupling, a narrow gap in r²SCAN+rVV10 of a compound of Sb, Te, Hg or Tl can be too wide as well as too narrow."], "caution": "Some of these results are doubtful; see the notes after them.", "values": {"formation_energy_eV_per_atom": -1.6, "energy_above_hull_meV_per_atom": 30, "cohesive_energy_eV_per_atom": 4.07, "band_gap_eV": 0.6, "gap_is_direct": true, "least_direct_gap_eV": 0.6, "density_g_per_cm3": 5.43, "volume_Å3_per_atom": 34.59, "magnetic_order": "none", "formation_energy_with_spin_orbit_eV_per_atom": -1.593, "band_gap_with_spin_orbit_eV": 0.52, "least_direct_gap_with_spin_orbit_eV": 0.52, "dimensions_of_bonding": 3, "is_polar": false, "nearest_neighbours_Å": {"Ce–Se": 2.87, "Tl–Se": 3.2, "Cs–Se": 3.44}, "neighbours": {"Cs1": "6 Se (2 at 3.44 and 4 at 3.69 Å)", "Cs2": "6 Se (2 at 3.50, 2 at 3.62 and 2 at 3.70 Å)", "Tl": "6 Se (2 at 3.20 and 4 at 3.26 Å) [TlSe₆ octahedron, angles 81 to 99°]", "Ce": "6 Se (2 at 2.87, 2 at 2.88 and 2 at 2.89 Å) [CeSe₆ octahedron, angles 79 to 96°]", "Se1": "2 Ce at 2.87 Å (101° apart), 1 Tl at 3.20 Å and 3 Cs (1 at 3.44 and 2 at 3.62 Å)", "Se2": "2 Ce at 2.88 and 2.89 Å (100° apart), 1 Tl at 3.26 Å and 3 Cs (1 at 3.50, 1 at 3.69 and 1 at 3.70 Å)"}, "shortest_distances_of_other_pairs_Å": {"Cs–Cs": 3.97}, "lowest_mixture_of_other_formulas": [{"formula": "CsCeSe2", "space_group": "R-3m", "share_of_atoms": 0.667, "formation_energy_eV_per_atom": -2.023, "structure_is_by_analogy": true}, {"formula": "CsTlSe2", "space_group": "C2/c", "share_of_atoms": 0.333, "formation_energy_eV_per_atom": -0.842, "structure_is_from": "OQMD"}], "energy_above_that_mixture_meV_per_atom": 30}, "structure": {"cell": {"a": 7.678, "b": 13.214, "c": 8.556, "beta": 106.97}, "sites": [["Cs", "2a", 0, 0, 0], ["Cs", "4g", 0, 0.3498, 0], ["Tl", "2d", 0, 0.5, 0.5], ["Ce", "4h", 0, 0.1682, 0.5], ["Se", "4i", 0.1927, 0, 0.684], ["Se", "8j", 0.2491, 0.1858, 0.3059]], "relaxed_in": "r²SCAN+rVV10", "before_relaxation": {"source": "a calculated one from the Alexandria database", "space_group": "C2/m", "cell": {"a": 7.795, "b": 13.455, "c": 8.651, "beta": 107.32}, "sites": [["Cs", "2a", 0, 0, 0], ["Cs", "4g", 0, 0.3466, 0], ["Tl", "2d", 0, 0.5, 0.5], ["Ce", "4h", 0, 0.1678, 0.5], ["Se", "4i", 0.1907, 0, 0.684], ["Se", "8j", 0.2491, 0.1867, 0.3092]]}}, "notes_on_the_results": {"notes": ["With a gap as narrow as this crystal's, r²SCAN+rVV10 can put the wrong valley lowest, as it does in Ge.", "Through its 6 Se, Tl shares edges with 6 Ce. Through its 6 Se, Ce shares edges with 3 Tl and 3 Ce. That count leaves out Cs.", "No moments survive from a start with parallel spins.", "The band gap is direct, at the zone-boundary point k = (0, 0, 0.5). Here k is in the reciprocal axes of the conventional cell.", "Spin–orbit coupling changes the gap by at most a third, and on average narrows the direct gaps by under a third of the least one, so the bands are taken not to be inverted by it.", "Its Ce comes out tetravalent, with no moment, which is doubtful in a compound without N, O, F or Cl: in our tests Ce was trivalent in all 30 such compounds that had a gap and a measured structure, though most of their formulas ask for that. So the real crystal, if it exists, may have moments on Ce, and then a narrower gap or none, whatever the method's usual error."]}, "run_times": {"relaxation_and_ground_state": ["The learned potential PET-MAD, first guess at the structure, which DFT may not use (12 atoms): 13 s on 4 vCPUs (AMD EPYC).", "r²SCAN+rVV10 single point, 2 runs (12 atoms): 24 s (30 k-points) and 27 s (3×3×3 k-mesh, spin-polarised) on 4 vCPUs (Intel Xeon).", "r²SCAN+rVV10 single point (12 atoms, 128 k-points): 11 s on 16 vCPUs (Intel Xeon).", "r²SCAN+rVV10 relaxation, 2 runs (12 atoms): 14 s (48 k-points, 5 steps) and 18 s (100 k-points, 2 steps) on 16 vCPUs.", "r²SCAN+rVV10 single point with band energies, 2 runs (12 atoms, 63 k-points): 10 s (bands at 5 k-points) and 21 s (bands at 118 k-points) on 16 vCPUs (Intel Xeon).", "r²SCAN+rVV10+SOC single point with band energies, 2 runs (12 atoms, 30 k-points): 15 s (bands at 13 k-points) and 22 s (with a search for the band edges over many further k-points) on 16 vCPUs (AMD EPYC).", "Together these used 34 vCPU-minutes."]}}